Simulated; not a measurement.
{"formula": "Li2Ac3OsO9", "space_group": "P-3m1", "property": "relaxed structure and formation energy", "method": {"name": "r²SCAN", "program": "dft", "known_error": "On oxides and halides in our tests, it missed measured formation enthalpies by 0.07 eV per atom and volumes by 1% on average."}, "notes": ["A learned potential took the relaxation's first steps, and DFT finished it. No distortion of lower symmetry was looked for, except any that an order of spins or orbitals brings, so the crystal may be unstable against one.", "The values with spin–orbit coupling rest on a further run, with no atom moved and the spins started along c. All the others leave it out.", "The hull is built from a list of measured and predicted phases of these elements, in the same method. Most of those were relaxed by a learned potential and then loosely by DFT, which in a few left the potential's cell as it was.", "In our tests the cohesive energies of 22 transition metals missed by 0.4 eV per atom on average, and a compound carries its elements' errors in proportion.", "A label such as Ac1 counts that element's sites, in the structure's order.", "The formation energy is relative to bcc Li, fcc Ac, hcp Os and O₂ molecules.", "Our list of phases has no other structure of this formula, so none was compared.", "Actinium has no stable isotope, so this crystal is radioactive.", "Without a U, r²SCAN can turn an insulating oxide or halide with moments into a metal.", "The magnetic orders were compared without spin–orbit coupling, which is strong on Os, and can change which is lowest.", "r²SCAN can give a metal moments that are too large, or that the real one lacks, and can choose the wrong order."], "caution": "Some of these results are doubtful; see the notes after them.", "structure": {"cell": {"a": 5.61, "c": 6.922}, "sites": [["Li", "2d", "1/3", "2/3", 0.166], ["Ac", "1a", 0, 0, 0], ["Ac", "2d", "1/3", "2/3", 0.7288], ["Os", "1b", 0, 0, 0.5], ["O", "3e", 0.5, 0, 0], ["O", "6i", 0.157, 0.843, 0.3404]], "relaxed_in": "r²SCAN", "before_relaxation": {"source": "a calculated one from the Alexandria database", "space_group": "P-3m1", "cell": {"a": 5.667, "c": 6.968}, "sites": [["Li", "2d", "1/3", "2/3", 0.1709], ["Ac", "1a", 0, 0, 0], ["Ac", "2d", "1/3", "2/3", 0.7337], ["Os", "1b", 0, 0, 0.5], ["O", "3e", 0.5, 0, 0], ["O", "6i", 0.157, 0.843, 0.3383]]}}, "values": {"formation_energy_eV_per_atom": -2.61, "energy_above_hull_meV_per_atom": 47, "cohesive_energy_eV_per_atom": 5.77, "band_gap_eV": 0.0, "states_at_fermi_level_per_eV_per_atom": 0.29, "unenhanced_sommerfeld_coefficient_mJ_per_K2_per_mol_of_atoms": 0.68, "density_g_per_cm3": 9.06, "volume_Å3_per_atom": 12.58, "magnetic_order": "ferromagnetic", "kind_of_order_is_decided_in_this_method": true, "net_moment_μB_per_formula_unit": 1.0, "formation_energy_with_spin_orbit_eV_per_atom": -2.608, "band_gap_with_spin_orbit_eV": 0.0, "states_at_fermi_level_with_spin_orbit_per_eV_per_atom": 0.28, "dimensions_of_bonding": 3, "is_polar": false, "nearest_neighbours_Å": {"Os–O": 1.88, "Li–O": 1.99, "Ac–O": 2.48}, "neighbours": {"Li": "6 O (3 at 1.99 and 3 at 2.10 Å) [LiO₆ octahedron]", "Ac1": "12 O at 2.81 Å [AcO₁₂ cuboctahedron]", "Ac2": "12 O (3 at 2.48, 6 at 2.85 and 3 at 3.19 Å) and 1 Li at 3.03 Å [AcO₁₂ cuboctahedron]", "Os": "6 O at 1.88 Å [OsO₆ octahedron]", "O1": "2 Li at 1.99 Å (180° apart) and 4 Ac (2 at 2.48 and 2 at 2.81 Å)", "O2": "1 Os at 1.88 Å, 1 Li at 2.10 Å and 4 Ac (1 at 2.81, 2 at 2.85 and 1 at 3.19 Å)"}, "shortest_distances_of_other_pairs_Å": {"Ac–Os": 3.46, "Ac–Ac": 3.74, "Li–Li": 3.97, "Li–Os": 3.98}, "lowest_mixture_of_other_formulas": [{"formula": "LiAc2OsO6", "space_group": "P2_1/c", "share_of_atoms": 0.5, "formation_energy_eV_per_atom": -2.72, "structure_is_by_analogy": true}, {"formula": "Ac2O2(O2)", "space_group": "C2/m", "share_of_atoms": 0.3, "formation_energy_eV_per_atom": -3.087, "structure_is_by_analogy": true}, {"formula": "Li5OsO6", "space_group": "C2/m", "share_of_atoms": 0.2, "formation_energy_eV_per_atom": -1.854, "structure_is_from": "the Materials Project"}], "energy_above_that_mixture_meV_per_atom": 47}, "notes_on_the_results": {"notes": ["The states at the Fermi level are averaged over about 0.1 eV. Its bands overlap so little that this average may be what gives it most of them, so they and the Sommerfeld coefficient are only rough.", "Through its 6 O, Li shares faces with 8 Ac, and corners with 3 Li (Li–O–Li 180°) and 3 Os. Through its 12 O, Ac1 shares faces with 6 Li, 6 Ac and 2 Os, and corners with 12 Ac. Through its 12 O, Ac2 shares faces with 5 Li, 6 Ac and 3 Os, and corners with 12 Ac. Through its 6 O, Os shares faces with 8 Ac, and corners with 6 Li.", "The Os ions lie on a symmetry axis and, by a rough count from the net moment, may have their d level partly filled. Uniform strains that split it led to no clearly lower state, but no run started from a Jahn–Teller distortion that alternates from ion to ion. So r²SCAN could have missed a gap that needs such a distortion, or an order of the orbitals or charges.", "It has no gap, as the valence and conduction bands overlap, by at least 0.17 eV.", "With spin–orbit coupling it has no gap, as the valence and conduction bands, of both spins together, overlap by at least 0.11 eV. Without it there is none, as they overlap by at least 0.17 eV. The two overlaps come from different k-points, so a change in them needn't all be the coupling's."]}, "run_times": {"relaxation_and_ground_state": ["The learned potential PET-MAD, first guess at the structure, which DFT may not use (15 atoms): 9 s on 4 vCPUs (AMD EPYC).", "r²SCAN single point, 4 runs (15 atoms): from 18 s (144 k-points, light settings) to 59 s (5×5×5 k-mesh, spin-polarised, light settings) on 4 vCPUs (Intel Xeon), summing to 2.8 min.", "r²SCAN single point, 10 runs (spin-polarised): from 10 s (15 atoms, 5×5×5 k-mesh, light settings) to 1.9 min (60 atoms, 60 k-points, light settings) on 16 vCPUs, summing to 7.2 min.", "r²SCAN single point (60 atoms, 288 k-points, spin-polarised): 9.8 min on 32 vCPUs (Intel Xeon).", "r²SCAN relaxation, 3 runs (spin-polarised): from 2.1 min (30 atoms, 144 k-points, 5 steps) to 7.3 min (60 atoms, 48 k-points, 8 steps) on 16 vCPUs, summing to 13 min.", "r²SCAN single point with band energies, 5 runs (15 atoms, 1,152 k-points, spin-polarised): from 44 s (bands at 131 k-points) to 3.0 min (bands at 7 k-points) on 16 vCPUs, summing to 8.1 min.", "r²SCAN single point with density of states (15 atoms, 5×5×5 k-mesh, 10×10×10 k-mesh for the density of states, spin-polarised): 36 s on 16 vCPUs (Intel Xeon).", "r²SCAN+SOC single point with density of states (15 atoms, 5×5×5 k-mesh, 10×10×10 k-mesh for the density of states): 5.3 min on 16 vCPUs (Intel Xeon).", "r²SCAN+SOC single point with band energies (15 atoms, 5×5×5 k-mesh, bands at 15 k-points): 3.2 min on 16 vCPUs (Intel Xeon).", "Together these used 15 vCPU-hours."]}}